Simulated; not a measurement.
{"formula": "Cu3Co4O12", "space_group": "Im-3", "property": "magnetic ground state among collinear orders", "method": {"name": "r²SCAN+U (U = 2.3 eV on Co)", "program": "dft", "known_error": "On oxides and halides with a U in our tests, it told rightly whether a magnet has a net moment or is an antiferromagnet in 158 of 184, missed measured ordered moments by 0.3 μB on average, and gave an order to 10 of 11 that really have none. Its competing phases and elements may have used any of our builds. Put on one zero, their energies agreed within 0.13 meV per atom in nine of ten, but about one magnetic run in fifty ended in another state."}, "notes": ["The moments are spins alone, and a site's is that within a sphere whose radius is about 0.4 of its atom's shortest bond.", "r²SCAN binds monovalent Cu in oxides too weakly against divalent Cu and the metal, by about 0.1 eV for each Cu atom in our test against measurement. So it makes Cu₂O unstable against CuO and Cu, though the real one is stable."], "caution": "Some of these results are doubtful; see the notes after them.", "structure": {"cell": {"a": 7.007}, "sites": [["Cu", "6b", 0, 0.5, 0.5], ["Co", "8c", 0.25, 0.25, 0.25], ["O", "24g", 0, 0.1802, 0.3143]], "relaxed_in": "r²SCAN+U (U = 2.3 eV on Co)", "starting_structure": "a calculated one from the Materials Project"}, "values": {"magnetic_order": "ferromagnetic", "kind_of_order_is_decided_in_this_method": true, "net_moment_μB_per_formula_unit": 3.0, "magnetisation_T": 0.2, "site_moments_μB": {"Co": 0.22, "O": 0.16}, "spin_polarisation_at_fermi_level_percent": -100, "whole_band_gap_of_the_insulating_spin_eV": 0.93, "list_of_orders": [{"order": "parallel spins", "energy_meV_per_magnetic_atom": 0}, {"order": "parallel spins (1.3 μB on Co)", "energy_meV_per_magnetic_atom": 24}, {"order": "spins opposed in 1/6 of the Co–Co pairs at 3.50 Å and 1/3 at 4.95 Å (1.3 μB on Co)", "energy_meV_per_magnetic_atom": 41}, {"order": "no moments", "energy_meV_per_magnetic_atom": 78}, {"order": "spins opposed in all of the Co–Co pairs at 3.50 Å and none at 4.95 Å (0.6 to 2.5 μB on Co)", "energy_meV_per_magnetic_atom": 286}]}, "ground_state": {"method": "r²SCAN+U", "program": "dft", "energy_above_hull_meV_per_atom": 146}, "notes_on_the_results": {"notes": ["By their coarse meshes of k-points, the list's energies can be several meV off.", "The polarisation is averaged over about 0.1 eV, and is negative since it favours the minority spin.", "The crystal's relaxation began in space group C2/m with 19 atoms in the primitive cell, and ended within 0.03 Å of the higher symmetry of space group Im-3.", "One compound that might be among its lowest competing phases, Cu₅Co₁₉O₃₂ (structure by analogy, space group R3m, with 56 atoms in its primitive cell), went uncalculated, so the energy above the hull may be too low.", "This is the lowest state found from 23 collinear starts. The list's distances and energies, per Co, are from rougher runs with fewer k-points, on the structure relaxed from parallel spins. With the two compared states relaxed and with the full k-points, the best other state of short period (spins opposed in 1/3 of the pairs at 3.50 Å and 2/3 at 4.95 Å) lies 39 meV per Co higher. An order that turns over less often, as with two layers up and two down, or unevenly, as with one spin in four, lies closer to parallel spins, at +29 meV per Co with the full k-points, but isn't counted as the best other state. The list leaves out further states, from +80 up.", "The Co ions lie on a symmetry axis and, by a rough count from the net moment, may have their d level partly filled. Uniform strains that split it led to no clearly lower state, but no run started from a Jahn–Teller distortion that alternates from ion to ion. So r²SCAN+U could have missed a gap that needs such a distortion, or an order of the orbitals or charges.", "The electrons with a U may settle in several states, and this is the lowest that a search found in this cell. A run that starts from free atoms' orbitals, with high parallel spins, ends instead in another metallic state with moments of 2.6 μB. That lies 7 meV per atom above the lowest state that a search of the orbitals finds, with both on a starting guess that a learned potential had relaxed and DFT hadn't.", "It is a half-metal, with its gap in the majority spin.", "The crystal comes out as a metal with its U, which suits insulators: a U favours moments, and an order of charges or orbitals that would open a gap can be missed."]}}